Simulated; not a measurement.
{"series": "SiSiSi*, on the clean faces of conductors", "what_changes": "the face", "about": "These values are gathered from the members' own records, and the series may have further members that aren't given here. A pair of members is compared in the methods that have both. The methods disagree on it if two put it in opposite orders, each by more than any stated margin, and it's otherwise too close to tell if one is within that margin. Signs are counted likewise. A percentage is null where the mean size is within the margin. Agreement between methods doesn't show that they're right.", "quantities": [{"quantity": "the energy of 3 SiH4(g) → SiSiSi* + 6 H2(g), in eV", "methods_and_checks": ["Plane-wave PAW DFT. rev-vdW-DF2 made the structures and vibrations, from starts that learned potentials proposed, and r²SCAN+rVV10, optB88-vdW and RPBE are single points on those structures. optB88-vdW is close kin to rev-vdW-DF2, so their agreement shows little, and RPBE has no dispersion, so it binds large fragments too weakly. A star marks what is adsorbed. Each fragment is alone in its cell on a clean face, where a film that grows is crowded and rough. Energies are electronic, with no zero-point energy unless they say so. Against 9 binding energies of H, O and small molecules on Ru, Rh and Ir, derived from measurements, the mean absolute error was 0.33 eV (29% of the mean size) in rev-vdW-DF2, 0.49 (43%) in r²SCAN+rVV10, 0.33 (29%) in optB88-vdW and 0.29 (25%) in RPBE. In rev-vdW-DF2, all of them were too strong. RPBE's error is mostly that of NH₃ and two alkanes, which it binds too weakly or not at all. In rev-vdW-DF2, 7 differences between them of over 0.2 eV (0.61 on average) were 25% off, and 100% had the right sign. So rev-vdW-DF2 missed our pass mark (0.2 eV and 25%, with differences under 50% off and 85% right in sign). Trends between faces are barely tested. No measured case had a halogen, a precursor or a large ligand, or was on Mo or a compound. No measured case had B, Si, P, a bare cluster or a C–C scission, and the error in an energy of formation grows with each atom."], "members": [{"member": "Ir(111)", "note": "It has Si and Si 2.86 Å apart, well beyond a single bond, so they're neighbours with at most a weak bond, and parting them may be no more than a hop. In DFT 1 of its 2 starts didn't stay whole, and the lowest of those became Si2* + Si*, so this minimum may be a high and short-lived one, whose energy is no guide to how strongly the face binds it.", "rev-vdW-DF2": -4.52, "r²SCAN+rVV10": -4.72, "optB88-vdW": -4.11, "RPBE": -3.37}, {"member": "Ir(211)", "note": "It has Si and Si 2.89 Å apart, well beyond a single bond, so they're neighbours with at most a weak bond, and parting them may be no more than a hop.", "rev-vdW-DF2": -6.51, "r²SCAN+rVV10": -7.0, "optB88-vdW": -5.85, "RPBE": -5.4}, {"member": "Mo(110)", "rev-vdW-DF2": -3.36, "r²SCAN+rVV10": -3.47, "optB88-vdW": -2.96, "RPBE": -2.6}, {"member": "Mo(321)", "note": "It has Si and Si 2.88 Å apart, well beyond a single bond, so they're neighbours with at most a weak bond, and parting them may be no more than a hop.", "rev-vdW-DF2": -5.14, "r²SCAN+rVV10": -5.44, "optB88-vdW": -4.58, "RPBE": -4.31}, {"member": "Rh(111)", "note": "It has Si and Si 2.81 Å apart, well beyond a single bond, so they're neighbours with at most a weak bond, and parting them may be no more than a hop.", "rev-vdW-DF2": -4.25, "r²SCAN+rVV10": -4.34, "optB88-vdW": -3.87, "RPBE": -3.06}, {"member": "Rh(211)", "note": "It has Si and Si 2.84 Å apart, well beyond a single bond, so they're neighbours with at most a weak bond, and parting them may be no more than a hop.", "rev-vdW-DF2": -6.87, "r²SCAN+rVV10": -7.27, "optB88-vdW": -6.28, "RPBE": -5.71}, {"member": "Ru(0001)", "note": "It has Si and Si 2.73 Å apart, well beyond a single bond, so they're neighbours with at most a weak bond, and parting them may be no more than a hop. In DFT 1 of its 2 starts didn't stay whole, and the lowest of those became Si2* + Si*, so this minimum may be a high and short-lived one, whose energy is no guide to how strongly the face binds it.", "rev-vdW-DF2": -3.55, "r²SCAN+rVV10": -3.58, "optB88-vdW": -3.14, "RPBE": -2.47}, {"member": "Ru(10-15)", "note": "It has Si and Si 2.82 Å apart, well beyond a single bond, so they're neighbours with at most a weak bond, and parting them may be no more than a hop. In DFT 1 of its 2 starts didn't stay whole, and the lowest of those became Si2* + Si*, so this minimum may be a high and short-lived one, whose energy is no guide to how strongly the face binds it.", "rev-vdW-DF2": -6.49, "r²SCAN+rVV10": -6.79, "optB88-vdW": -5.88, "RPBE": -5.44}], "agreement": {"margin": 0.05, "all methods but RPBE": {"on_each_member's_sign": {"agree": 8, "disagree": 0}, "on_each_pair's_order": {"agree": 27, "disagree": 0, "too_close_to_tell": 1}}, "all methods": {"on_each_member's_sign": {"agree": 8, "disagree": 0}, "on_each_pair's_order": {"agree": 26, "disagree": 1, "too_close_to_tell": 1}}, "r²SCAN+rVV10 against rev-vdW-DF2": {"on_each_member's_sign": {"agree": 8, "disagree": 0}, "on_each_pair's_order": {"agree": 27, "disagree": 0, "too_close_to_tell": 1}, "mean_difference": -0.24, "mean_absolute_difference_as_percent_of_the_mean_size": 4.7, "mean_absolute_difference_in_changes_between_members_as_percent_of_their_mean_size": 11.6}, "optB88-vdW against rev-vdW-DF2": {"on_each_member's_sign": {"agree": 8, "disagree": 0}, "on_each_pair's_order": {"agree": 27, "disagree": 0, "too_close_to_tell": 1}, "mean_difference": 0.502, "mean_absolute_difference_as_percent_of_the_mean_size": 9.9, "mean_absolute_difference_in_changes_between_members_as_percent_of_their_mean_size": 7.9}, "RPBE against rev-vdW-DF2": {"on_each_member's_sign": {"agree": 8, "disagree": 0}, "on_each_pair's_order": {"agree": 26, "disagree": 1, "too_close_to_tell": 1}, "mean_difference": 1.04, "mean_absolute_difference_as_percent_of_the_mean_size": 20.5, "mean_absolute_difference_in_changes_between_members_as_percent_of_their_mean_size": 10.7}}}]}